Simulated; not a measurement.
{"formula": "VP4", "space_group": "C2/c", "property": "infrared spectrum", "method": {"name": "r²SCAN, from the harmonic vibrations at Γ and the Born charges, with those charges from Berry phases, and with the electronic permittivity in PBEsol+U (U = 2.4 eV on V)", "program": "dft", "known_error": "In our tests of r²SCAN on 200 measured infrared and Raman lines of 41 crystals, half of the frequencies were within 1.6% and nine in ten within 7%, soft ones worst, but no intensity was compared with a measurement; none of those tests was on a magnet."}, "notes": ["By symmetry, the optical modes are 7Ag + 8Bg, seen in Raman spectra alone; and 6Au + 6Bu, seen in infrared spectra alone.", "The lines are at their harmonic, transverse frequencies. Stability away from Γ wasn't calculated. Intensities are areas, averaged over directions and for a mole of the formula as it's written. A relative one has the largest as 100, and is null where symmetry forbids the line. Brackets give the direction of the field that is absorbed. Only the main shares of the kinetic energy are given. A line with no motion named may still stretch bonds.", "The remaining notes are on the crystal's structure and ground state.", "r²SCAN can choose the wrong magnetic order, or give one to a crystal that really has none."], "caution": "The crystal's structure or ground state is in some doubt; see the notes after the results.", "values": {"infrared_active_lines": 12, "strongest_line_cm-1": null}, "structure": {"cell": {"a": 5.308, "b": 11.088, "c": 6.073, "beta": 112.02}, "sites": [["V", "4e", 0, 0.0677, 0.25], ["P", "8f", 0.2227, 0.4111, 0.3227], ["P", "8f", 0.223, 0.2705, 0.8136]], "relaxed_in": "r²SCAN", "starting_structure": "a measured one from the Crystallography Open Database"}, "ground_state": {"method": "r²SCAN", "program": "dft", "energy_above_hull_meV_per_atom": 0, "magnetic_order": "antiferromagnetic"}, "notes_on_the_results": {"notes": ["HSE06 gave no electronic permittivity. The response to a field didn't converge with the k-points of our usual mesh, and no finer one was run. So PBEsol stood in for HSE06, with a U of 2.4 eV on V. In our tests PBEsol+U's value was 8 to 34% above HSE06's in seven magnets, and 81% in one with a narrow gap, so it doesn't compare well with another crystal's in HSE06. In r²SCAN the gap is only 0.29 eV, under the 0.3 eV that we ask of an infrared spectrum. So the spectrum's numbers are only as calculated, and none but the number of lines counts as a value.", "The Born charges, as means over directions and each element's atoms, are −2.81 for V and 0.70 for P.", "The remaining notes are on the crystal's structure and ground state.", "Calculated moments can open a gap as narrow as this crystal's in one that is really a metal, as r²SCAN's do in TaSe₂, though a real gap may also be wider."]}, "run_times": {"this_property": ["r²SCAN finite-difference Γ-point phonons with their ground state (20 atoms, 126 k-points, spin-polarised): 19 min on 16 vCPUs (AMD EPYC).", "r²SCAN single point with Berry-phase polarisation, 16 runs (20 atoms, 168 k-points, spin-polarised): 1.7 to 3.2 min each on 16 vCPUs (AMD EPYC), summing to 42 min.", "HSE06 single point (20 atoms, 24 k-points, spin-polarised): 4.3 min on 16 vCPUs (AMD EPYC).", "HSE06 DFPT permittivity and Born charges with their ground state (20 atoms, 24 k-points, spin-polarised): 35 min on 32 vCPUs (AMD EPYC).", "PBEsol+U single point (20 atoms, 24 k-points, spin-polarised): 18 s on 4 vCPUs (AMD EPYC).", "PBEsol+U single point (20 atoms, 126 k-points, spin-polarised): 15 s on 16 vCPUs (AMD EPYC).", "PBEsol+U single point with band energies, 4 runs (20 atoms, 126 k-points, spin-polarised): from 20 s (bands at 17 k-points) to 32 s (bands at 147 k-points) on 16 vCPUs (AMD EPYC), summing to 1.7 min.", "PBEsol+U DFPT permittivity and Born charges with their ground state (20 atoms, 126 k-points, 864-point k-mesh for the field's response in a reduced basis, spin-polarised): 5.3 min on 32 vCPUs (AMD EPYC).", "Together these used 40 vCPU-hours."]}}